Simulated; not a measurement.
{"formula": "MgInAlO4", "space_group": "P4_122", "property": "dielectric response", "method": {"name": "r²SCAN perturbation theory, at 0 K", "program": "dft", "known_error": "In our tests against measurements, in r²SCAN, electronic permittivities of main-group and closed-shell compounds were typically 4% too high (65 crystals), and static ones under 20 were 4% off (85, mostly measured at room temperature)."}, "notes": ["The indices and the reflectance, at normal incidence, hold well below the gap and above the vibrations, and the polarisability is by Clausius and Mossotti's relation. A single permittivity is a mean over directions, and the single index and the reflectance follow from the mean electronic permittivity. The principal indices are listed lowest first, and the birefringence is their spread.", "Tensors have x along a and y in the plane of a and b, and a Born tensor is that of the atom at its site's listed position, with a row for each direction of the field. An element's sites are numbered in the structure's order.", "The listed frequencies are harmonic, at Γ and transverse, with each degenerate set given once. Stability away from Γ wasn't calculated.", "The static permittivity is for a cell that keeps its shape, so it leaves out any part from a piezoelectric strain.", "The remaining notes are on the crystal's structure and ground state.", "The gap in r²SCAN is typically 20 to 30% too narrow, by our tests."], "structure": {"cell": {"a": 6.01, "c": 8.382}, "sites": [["Mg", "4a", 0, 0.2541, 0], ["In", "4c", 0.2503, 0.2503, 0.375], ["Al", "4b", 0.5, 0.2535, 0], ["O", "8d", 0.039, 0.2668, 0.7528], ["O", "8d", 0.2671, 0.4764, 0.9782]], "relaxed_in": "r²SCAN", "starting_structure": "a calculated one from the Open Quantum Materials Database"}, "values": {"static_permittivity": 9.55, "electronic_permittivity": 3.52, "ionic_permittivity": 6.03, "refractive_index": 1.88, "principal_refractive_indices": [1.875, 1.877, 1.877], "birefringence": 0.002, "reflectance_below_the_gap": 0.093, "electronic_polarisability_Å3_per_formula_unit": 8.25, "static_permittivity_tensor": [[9.41, 0, 0], [0, 9.41, 0], [0, 0, 9.84]], "electronic_permittivity_tensor": [[3.52, 0, 0], [0, 3.52, 0], [0, 0, 3.52]], "born_charges_e": [{"site": "Mg", "mean": 2.09, "tensor": [[2.1, 0, 0.09], [0, 2.05, 0], [0.04, 0, 2.11]]}, {"site": "In", "mean": 2.94, "tensor": [[2.95, -0.01, -0.02], [-0.01, 2.95, 0.02], [-0.01, 0.01, 2.93]]}, {"site": "Al", "mean": 3.11, "tensor": [[2.96, 0, -0.03], [0, 3.3, 0], [-0.12, 0, 3.07]]}, {"site": "O1", "mean": -2.0, "tensor": [[-2.29, -0.2, -0.26], [-0.17, -1.85, 0.03], [-0.27, -0.04, -1.86]]}, {"site": "O2", "mean": -2.07, "tensor": [[-1.83, 0.18, -0.06], [0.16, -2.19, -0.25], [-0.01, -0.27, -2.19]]}], "infrared_active_frequencies_cm-1": [122, 155, 160, 180, 189, 211, 239, 282, 283, 295, 325, 342, 359, 393, 402, 421, 423, 441, 468, 472, 488, 494, 497, 507, 553, 592, 618, 619, 631, 687, 747], "permittivity_that_each_adds": [0.0, 0.0, 0.01, 0.55, 0.83, 0.01, 0.0, 0.0, 0.02, 0.03, 0.0, 0.15, 0.0, 0.0, 0.09, 0.49, 1.27, 0.44, 0.44, 0.08, 0.55, 0.05, 0.02, 0.03, 0.31, 0.23, 0.08, 0.12, 0.2, 0.0, 0.0], "other_optical_frequencies_cm-1": [120, 127, 130, 148, 208, 242, 308, 318, 335, 345, 352, 358, 366, 383, 398, 400, 438, 450, 482, 525, 533, 555, 562, 577, 585, 615, 615, 646, 739, 750], "highest_polar_longitudinal_frequency_cm-1": 762}, "ground_state": {"method": "r²SCAN", "program": "dft", "energy_above_hull_meV_per_atom": 26, "magnetic_order": "none"}, "notes_on_the_results": {"notes": ["Of the 6.03 that the ions add to the mean permittivity, 1.27 comes from the vibration at 423 cm⁻¹ (kinetic energy 55% Mg, 33% O and 12% Al), 0.83 from that at 189 cm⁻¹ (39% In, 33% O, 15% Mg and 14% Al) and 0.55 from that at 180 cm⁻¹ (39% In, 34% O, 14% Mg and 13% Al). The polar vibrations' mean frequency, weighted by what each adds and taken over inverse squares, is 309 cm⁻¹.", "The lowest optical vibration's kinetic energy is 80% In and 13% O, and the highest one's 100% O."]}, "run_times": {"this_property": ["r²SCAN DFPT Γ-point phonons, permittivity and Born charges with their ground state (28 atoms, 36 k-points, further k-points of its own for the field's response): 42 s on 16 vCPUs (AMD EPYC)."]}}